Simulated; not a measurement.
{"material": "amorphous Sb₅₆Ge₈S₃₆", "nominal_atomic_percent": {"Ge": 8.0, "S": 36.0, "Sb": 56.0}, "how_its_cells_were_made": "A learned potential (a NEP) cooled 6 melts of about 100 atoms (starting temperature 1200 K) at 0.7 K/ps, under 0.3 GPa, and another, PET-MAD, annealed them. VASP, in r²SCAN+rVV10 without spin, then relaxed each glass's atoms and volume at 0 K. The melts were cooled under a load, which was chosen to bring six trial glasses near their measured densities. So fast a quench leaves more disorder than a real glass has, and the composition may really crystallise or unmix.", "cell": "Number 2 of 6. One cell's values scatter about the glass's.", "atoms_in_the_cell": {"Ge": 8, "S": 36, "Sb": 56}, "structure": {"method": "A learned potential's quench, last relaxed in r²SCAN+rVV10 by our DFT code.", "cubic_cell_side_angstrom": 14.347, "positions_angstrom": {"Ge": [[8.72, 8.48, 2.54], [12.8, 0.01, 1.2], [2.85, 3.54, 12.74], [0.39, 13.19, 2.36], [0.78, 7.35, 2.57], [9.73, 4.88, 14.01], [0.88, 10.87, 1.57], [5.86, 5.21, 7.38]], "S": [[0.2, 7.75, 11.16], [1.88, 4.7, 11.1], [4.69, 3.37, 6.84], [2.56, 0.04, 7.91], [11.5, 0.55, 3.01], [0.51, 7.0, 0.36], [0.25, 9.35, 7.62], [14.0, 5.98, 5.44], [12.37, 11.02, 3.02], [7.85, 4.88, 12.83], [2.33, 14.27, 2.09], [4.92, 3.0, 12.16], [1.22, 9.46, 3.3], [10.93, 7.11, 6.91], [1.71, 1.74, 13.36], [6.39, 8.84, 10.08], [6.62, 9.05, 2.0], [7.77, 12.55, 6.31], [3.06, 10.93, 0.92], [5.91, 10.0, 7.1], [6.52, 5.09, 9.51], [3.73, 14.0, 11.05], [9.84, 9.43, 0.78], [7.46, 5.52, 5.94], [4.92, 6.32, 3.06], [2.93, 4.89, 0.18], [5.74, 14.25, 1.13], [3.22, 11.81, 5.99], [6.16, 3.14, 1.24], [13.52, 5.07, 8.7], [1.45, 2.65, 5.57], [8.21, 0.64, 3.51], [0.93, 12.92, 13.31], [2.27, 10.49, 10.69], [13.42, 11.98, 10.48], [4.37, 6.87, 7.67]], "Sb": [[4.29, 12.57, 8.16], [1.72, 8.98, 12.71], [5.8, 0.1, 3.6], [8.56, 0.6, 8.92], [13.73, 10.37, 13.73], [3.22, 13.23, 0.03], [4.89, 6.89, 10.11], [4.49, 1.82, 10.06], [5.32, 3.0, 3.55], [9.81, 9.97, 8.67], [14.2, 11.74, 8.17], [5.62, 11.13, 12.81], [12.48, 3.28, 10.19], [12.63, 6.84, 3.47], [11.84, 5.93, 12.73], [6.46, 11.0, 3.57], [5.86, 5.53, 0.84], [11.4, 11.96, 7.31], [11.82, 7.97, 9.08], [10.04, 4.16, 3.57], [8.85, 14.25, 13.68], [1.78, 2.77, 9.53], [1.73, 8.52, 9.38], [6.38, 0.09, 7.07], [13.78, 3.74, 2.42], [9.48, 10.7, 11.46], [10.2, 11.59, 2.0], [2.4, 4.31, 7.13], [9.91, 4.33, 9.31], [7.83, 3.04, 5.02], [13.04, 1.82, 4.49], [9.68, 13.53, 5.09], [12.16, 4.93, 6.66], [7.89, 8.46, 6.97], [12.86, 2.46, 0.06], [12.49, 7.94, 0.43], [4.36, 9.78, 5.19], [6.85, 12.03, 0.9], [2.65, 5.78, 3.8], [12.73, 1.12, 8.25], [8.64, 5.93, 1.89], [12.13, 9.37, 4.9], [9.86, 6.77, 10.85], [10.43, 1.68, 12.15], [1.31, 0.13, 11.46], [2.31, 3.45, 2.16], [8.16, 2.84, 11.0], [10.18, 1.59, 6.78], [11.32, 12.72, 13.96], [7.54, 12.8, 11.42], [10.1, 2.58, 0.94], [2.6, 0.41, 5.47], [14.34, 13.61, 4.95], [7.4, 8.85, 12.35], [11.42, 13.46, 9.84], [9.24, 9.92, 4.78]]}}, "density": {"method": "The volume that VASP's r²SCAN+rVV10 gave after the learned potential's quench.", "known_error": "It was about 4% under the measured density in 32 chalcogenide glasses and films.", "g_per_cm3": 4.81}, "thermal_conductivity": {"method": "Calculated by the harmonic theory of Allen and Feldman, in r²SCAN+rVV10 without spin, by our plane-wave PAW DFT code. That relaxed the cell's atoms again at its volume, to 0.003 eV/Å, and found its force constants by perturbation theory, at 300 eV and Γ. They were interpolated to 4×4×4 wavevectors, with the long-ranged forces of the Born charges. A mode's diffusivity sums its couplings to the others by the heat flux, and we gave that sum's delta function a Gaussian's standard deviation of 0.43 meV, which is four spacings of the lower half of the modes. The modes have Bose–Einstein statistics, and the structure is frozen at every temperature. Anharmonicity, the long free paths of sound waves, any electrons' heat and a film's interfaces are left out.", "known_error": "It usually reads low, and it failed its check on changes. For about 35 chalcogenide glasses and films at room temperature, it gave a median of about 0.75 of the measured value, and 0.6 to 1.15 for eight in ten. Most bulk selenides read about 0.7, as did Ge₂Sb₂Te₅, the best-measured film, while one laboratory's films and two Te-rich glasses mostly read high. It followed the changes among bulk Ge–Ga–Se glasses, but among like tellurides it did worse than assuming none. Other temperatures are unchecked, and many such glasses soften or crystallise below 600 K.", "at_300_k_w_per_m_k": 0.158, "along_x_y_and_z_at_300_k_w_per_m_k": [0.139, 0.171, 0.164], "by_temperature_w_per_m_k": {"100 K": 0.141, "150 K": 0.15, "200 K": 0.154, "250 K": 0.157, "300 K": 0.158, "400 K": 0.159, "500 K": 0.16, "600 K": 0.16}}, "dielectric_response": {"method": "Perturbation theory in r²SCAN+rVV10 by our DFT code, on one shifted k-point, with the ions' part from the harmonic modes at Γ. One soft mode can dominate that part in a cell.", "known_error": "These weren't checked against measurements, and defect levels in a quenched cell's gap can inflate them. In 99 chalcogenide cells the electronic constant was a median 6% above that of a method in VASP, and the static one 9%. In this cell, the program warned that the k-points may be too few for this response.", "electronic_dielectric_constant": 15.0, "static_dielectric_constant": 26.7, "mean_born_charges_e": {"Ge": 2.16, "S": -2.36, "Sb": 1.21}}, "run_times": ["r²SCAN+rVV10 relaxation, perturbation theory with a field and Allen–Feldman sums in our DFT code (100 atoms): 937 s on 16 vCPUs (AMD EPYC)."]}